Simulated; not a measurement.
{"formula": "Mg2HgZnS4", "space_group": "I-42m", "property": "point defect", "of": {"defect": "Zn on Hg's site"}, "method": {"name": "HSE06 supercell at one k-point, with the atoms held where r²SCAN left them after a search in PBEsol, and corrected for its size", "program": "VASP 6.6.1, with our DFT code for the band gap and the permittivities, and pydefect 0.10.1 for the correction"}, "notes": ["Charges from +2 to −2 were calculated, in a supercell of 48 atoms whose images lie 10.6 Å apart. There, at one mean-value k-point, away from Γ, VASP relaxed 17 defect structures with PBEsol, and then, with r²SCAN, the best at each charge that the defect held. A relaxation stops, often at its first step in the second functional, once it is predicted to gain under 4 meV more in the first or 8 meV in the second, and that gain is counted. One that runs out of steps may have up to 50 meV left. The size correction (after Kumagai and Oba) uses a static permittivity of 9.2 to 9.3 by axis.", "VASP then ran HSE06 on one of the defect's structures and on the perfect cell, with the atoms held. Those are the states that were stable in r²SCAN or might become so, and the hybrid hasn't tested any other charge. The valence-band top is the perfect cell's highest level, moved by r²SCAN's step from its k-point to the true top, and the gap of 2.8 eV is HSE06's by our DFT code. These values leave out spin–orbit coupling, which hardly changes the ground state's gap.", "An electron that might trap itself beside it wasn't sought. Only the nearest neighbours are listed, so longer bonds may be left out.", "The remaining notes are on the crystal's structure and ground state.", "The gap in r²SCAN is typically 20 to 30% too narrow, by our tests."], "caution": "Some of these results are doubtful; see the notes after them.", "structure": {"cell": {"a": 5.691, "c": 11.155}, "sites": [["Mg", "4d", 0, 0.5, 0.25], ["Hg", "2a", 0, 0, 0], ["Zn", "2b", 0, 0, 0.5], ["S", "8i", 0.2326, 0.2326, 0.374]], "relaxed_in": "r²SCAN", "starting_structure": "a calculated one from the Alexandria database"}, "values": {"host_band_gap_eV": 2.79, "stable_charges": [0], "transition_levels": []}, "ground_state": {"method": "r²SCAN", "program": "our DFT code", "energy_above_hull_meV_per_atom": 29, "magnetic_order": "none"}, "notes_on_the_results": {"notes": ["The defect is neutral at every Fermi level, with no level found in the gap. No positive state was found to be stable in the gap. No negative state was found to be stable in the gap.", "Counting from the valence-band top, the study from r²SCAN's energies, in the same gap, has no level in the gap.", "At a charge of 0, it has 4 S at 2.39 Å, where Hg had 4 S at 2.57 Å.", "HSE06 often makes so wide a gap too narrow, by a few tenths of an eV or, in the widest, by over 2 eV, so levels may lie further from one edge or both than is given, and one just inside the true gap may be missed."], "on_the_method": {"known_error": "This sort of defect wasn't checked systematically, but donors' levels deeper than 0.1 eV were 0.3 eV from measured ones on average, and anion vacancies' 0.5 eV."}}, "run_times": {"this_property": ["Our DFT code, r²SCAN single point (8 atoms, 75 k-points): 4 s on 4 vCPUs (AMD EPYC).", "Our DFT code, HSE06 single point (8 atoms, 75 k-points): 25 s on 16 vCPUs (AMD EPYC).", "Our DFT code, r²SCAN single point with band energies (8 atoms, 5×5×5 k-mesh, bands at 4 k-points): 6 s on 4 vCPUs (AMD EPYC).", "Our DFT code, r²SCAN DFPT Γ-point phonons, permittivity and Born charges with their ground state (8 atoms, 75 k-points, further k-points of its own for the field's response): 23 s on 16 vCPUs (AMD EPYC).", "pydefect, finite-size charge corrections, 16 runs: 2 to 4 s each on 4 vCPUs, summing to 39 s.", "Its runs, timed or not, include those on the perfect crystal, and the semilocal search for the defect's structures."]}}